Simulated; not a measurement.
{"material": "Cu₅Sn₄ with Ag on 7 of 15 Cu sites", "family": "alloyed compounds of solder joints and wire bonds", "design": {"compound": "Cu5Sn4", "pad_additive": "Ag", "pad_percent": 50, "solder_additive": "none", "solder_percent": 10}, "formula": "Cu8Ag7Sn12", "started_from": "a structure of the plain compound from a list of calculated crystals, which a learned potential may have relaxed", "space_group_of_that_start": "C2", "method": "r²SCAN, at 0 K, with the cell and atoms relaxed and without spin–orbit coupling", "check_against_measurements": {"summary": "For plain compounds the change of volume passed its check against diffraction, where differences between two missed by 1.6 percentage points (root mean square, 106 crystals), or 2.1 for those of Fe and Co (19). So did an additive's effect on it in alloys without Fe or Co, missing by 0.8 in 10 series. The heat was compared with calorimetry on 52 crystals, and on 11 additions, whose effects it missed by 3.7 kJ for each mole of atoms, against a bar of 2.5, and the energy above rivals is unchecked.", "properties": {"change of volume": {"bar": "missed, with an error in an additive's effect of 1.01 percentage points in alloys with Fe or Co, the only ones that missed, against a bar of 1 and 1.7 for predicting no change", "least_change_taken_as_resolved": "2.2 percentage points"}, "heat of reaction": {"bar": "missed, with an error in a change of 11 kJ for each mole of atoms, against a bar of 8 and 27 for predicting no change", "least_change_taken_as_resolved": "11.1 kJ/mol of atoms"}}}, "warnings": "The compound is in the lowest of the ordered structures that were tried, which isn't always the one that is known, and it may form only when hot or under pressure. Most measured compounds of Cu, Ni, Fe and Co give out more heat than is calculated, so a positive heat needn't mean that one doesn't form. The rivals are the elements and a list of binary compounds, calculated in the same way, with no solid solutions or ternary compounds. Phonons aren't tested.", "volume_change_on_forming_from_the_solid_elements_percent": -1.99, "heat_of_formation_kJ_per_mole_of_atoms": 1.26, "energy_above_its_rivals_kJ_per_mole_of_atoms": 4.67, "rivals_lowest_mixture_by_shares_of_the_atoms": {"Sn": 0.062, "Ag3Sn": 0.346, "CuSn": 0.593}, "largest_move_of_an_atom_on_relaxing_angstrom": 0.27, "largest_strain_of_the_cells_shape_percent": 2.5, "passes_the_test_of_stability": true, "test_of_stability": "On relaxing, no atom moves by over 0.6 Å and the cell's shape strains by at most 12%. The crystal also lies at most 5 kJ for each mole of atoms above its rivals, or, if the compound without additives already lies above its own rivals, at most 5 kJ more than that.", "volume_cubic_angstrom_per_atom": 19.722, "density_g_per_cm3": 8.382, "structure_before_relaxing": {"cell_angstrom": [[7.6047, 0.0, 0.0], [-3.8024, 6.5973, 0.0], [0.0, -0.101, 10.5559]], "symbols": ["Cu", "Ag", "Cu", "Cu", "Ag", "Cu", "Cu", "Ag", "Cu", "Ag", "Ag", "Cu", "Ag", "Ag", "Cu", "Sn", "Sn", "Sn", "Sn", "Sn", "Sn", "Sn", "Sn", "Sn", "Sn", "Sn", "Sn"], "fractional_positions": [[0.32092, 0.0, 0.0], [0.99669, 0.01742, 0.62337], [0.97927, 0.98258, 0.37663], [0.01099, 0.01463, 0.87467], [0.99636, 0.98537, 0.12533], [0.31417, 0.34015, 0.74992], [0.97402, 0.65985, 0.25008], [0.31176, 0.6496, 0.62294], [0.66216, 0.3504, 0.37706], [0.31354, 0.66648, 0.87472], [0.64706, 0.33352, 0.12528], [0.61927, 0.32064, 0.87464], [0.29863, 0.67936, 0.12536], [0.63184, 0.33773, 0.62374], [0.29411, 0.66227, 0.37626], [0.67828, 0.0, 0.0], [0.65138, 0.0, 0.5], [0.94821, 0.32586, 0.75032], [0.62235, 0.67414, 0.24968], [0.95553, 0.6417, 0.98057], [0.31383, 0.3583, 0.01943], [0.97472, 0.66263, 0.51998], [0.31209, 0.33737, 0.48002], [0.32224, 0.98054, 0.73048], [0.34171, 0.01947, 0.26952], [0.67141, 0.70163, 0.75017], [0.96978, 0.29837, 0.24983]]}, "structure_after_relaxing": {"cell_angstrom": [[7.516, -0.0314, -0.02], [-3.7854, 6.5543, -0.0154], [-0.0262, -0.1389, 10.8362]], "symbols": ["Cu", "Ag", "Cu", "Cu", "Ag", "Cu", "Cu", "Ag", "Cu", "Ag", "Ag", "Cu", "Ag", "Ag", "Cu", "Sn", "Sn", "Sn", "Sn", "Sn", "Sn", "Sn", "Sn", "Sn", "Sn", "Sn", "Sn"], "fractional_positions": [[0.32025, 0.00051, -0.00068], [0.97893, 0.01202, 0.62119], [0.97961, 0.98237, 0.37537], [0.01475, 0.01562, 0.87422], [0.98298, 0.98951, 0.12692], [0.31356, 0.34068, 0.74514], [0.97195, 0.65714, 0.24939], [0.32666, 0.66192, 0.61574], [0.65836, 0.3469, 0.37515], [0.31338, 0.66822, 0.87295], [0.64843, 0.32707, 0.12674], [0.61693, 0.32166, 0.87468], [0.30883, 0.67787, 0.13013], [0.64328, 0.33638, 0.62161], [0.29457, 0.66374, 0.37427], [0.6828, 0.01509, -0.01895], [0.65019, 0.00463, 0.47586], [0.94576, 0.31637, 0.77027], [0.62503, 0.66467, 0.27224], [0.95123, 0.64972, 0.97959], [0.31416, 0.34736, 0.00603], [0.97905, 0.66758, 0.50245], [0.31287, 0.33463, 0.47256], [0.31589, 0.99079, 0.74176], [0.33008, 0.01428, 0.27583], [0.67872, 0.68709, 0.7681], [0.97406, 0.30621, 0.27143]]}, "additives_sites": "One ordered arrangement, the lowest that the learned potential PET-MAD found on relaxing candidates. It also gave the starting volume.", "unused_percentage": "Where the design's additive is \"none\", nothing is added, and the percentage beside it has no effect.", "run_times": ["search of arrangements with the learned potential PET-MAD (27 atoms): 97 s on 16 vCPUs (Intel Xeon).", "r²SCAN relaxation of the cell (27 atoms): 886 s on 16 vCPUs (AMD EPYC).", "r²SCAN relaxation of the cell (27 atoms): 730 s on 60 vCPUs (AMD EPYC).", "r²SCAN bands in the DFT code (27 atoms): 147 s on 60 vCPUs (AMD EPYC)."]}